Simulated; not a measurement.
{"formula": "CdNi(TeO3)2", "space_group": "P1", "property": "effective masses", "method": {"name": "r²SCAN+U without spin–orbit coupling or phonons, as the bare bands' conductivity masses, averaged over each edge's carriers at 300 K", "program": "The DFT code and BoltzTraP2 26.3.1", "known_error": "We have no test on magnets, whose masses depend strongly on the functional and the U."}, "notes": ["A carrier's mass is the harmonic mean over directions.", "The distance to the next band is the least at one k-point, among the states within 0.1 eV of the edge.", "Spin–orbit coupling on its heavy atoms can change the masses markedly.", "The moments are held in their order, which a real crystal may have lost at 300 K. Another order, even of nearly the same energy, can halve or double a heavy mass.", "These masses can depend strongly on the U, and with the same U two codes differed by a quarter in one of our tests. Real carriers in such a crystal may hop as small polarons, which are left out.", "The remaining notes are on the crystal's structure and ground state.", "In our tests on oxides of divalent Mn or Ni, the gap in r²SCAN with a U was mostly too narrow, by up to 1.8 eV.", "r²SCAN+U can choose the wrong magnetic order, or give one to a crystal that really has none."], "values": {"electron_mass_mₑ": 2.3, "electron_masses_by_direction_mₑ": {"at 17° from [01−1]": 1.6, "at 4° from a": 2.3, "at 18° from the normal to the ab plane": 3.8}, "electron_density_of_states_mass_mₑ": 2.2, "effective_density_of_conduction_states_at_300_K_per_cm3": 8.4e+19, "distance_to_the_next_conduction_band_of_its_spin_eV": 0.21, "hole_mass_mₑ": 1.8, "hole_masses_by_direction_mₑ": {"at 21° from [110]": 1.3, "at 15° from [101]": 1.7, "at 28° from [011]": 3.4}, "hole_density_of_states_mass_mₑ": 1.8, "effective_density_of_valence_states_at_300_K_per_cm3": 6.3e+19, "distance_to_the_next_valence_band_of_its_spin_eV": 0.26}, "structure": {"cell": {"a": 5.268, "b": 5.612, "c": 5.929, "alpha": 118.39, "beta": 91.36, "gamma": 112.64}, "sites": [["Cd", "1a", 0, 0, 0], ["Ni", "1a", 0.5722, 0.1037, 0.5757], ["Te", "1a", 0.2328, 0.4571, 0.6608], ["Te", "1a", 0.7145, 0.4746, 0.1948], ["O", "1a", 0.2225, 0.0902, 0.3931], ["O", "1a", 0.4296, 0.1011, 0.9095], ["O", "1a", 0.4712, 0.6315, 0.3813], ["O", "1a", 0.6136, 0.5568, 0.8341], ["O", "1a", 0.7909, 0.2498, 0.3393], ["O", "1a", 0.9647, 0.2389, 0.7982]], "relaxed_in": "r²SCAN+U (U = 2.4 eV on Ni)", "starting_structure": "a calculated one from the Alexandria database"}, "ground_state": {"method": "r²SCAN+U", "program": "dft", "energy_above_hull_meV_per_atom": 96, "magnetic_order": "antiferromagnetic"}, "notes_on_the_results": {"notes": ["The magnetic cell is twice as large as the crystal's primitive cell. That folds the bands, so the next band can be the same one, brought from another wavevector."]}, "run_times": {"this_property": ["r²SCAN+U single point with band energies, 5 runs (20 atoms, 168 k-points, spin-polarised): from 98 s (bands at 114 k-points) to 3.8 min (bands at 320 k-points) on 16 vCPUs, summing to 13 min.", "BoltzTraP2, band interpolation and Boltzmann transport (20 atoms, 10 bands, 648 irreducible k-points): 14 s on 4 vCPUs (AMD EPYC).", "Together these used 3.4 vCPU-hours."]}}